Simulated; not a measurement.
{"formula": "BaRuO3", "space_group": "P6_3/mmc", "property": "band gap", "method": {"name": "HSE06, without phonons or spin–orbit coupling", "program": "dft", "known_error": "In our one test on a magnet of a 4d or 5d metal HSE06's gap was about 2 eV wider than the measured one, and in 44 magnetic insulators of 3d metals it missed by 0.7 eV on average."}, "notes": ["HSE06's band edges were sought on its k-mesh, at points where the ground state's bands lie at or near their edges, and where its own levels pointed to a narrower gap. So a place that symmetry doesn't fix is usually taken from those bands, and is only rough.", "Coordinates of k are in the reciprocal axes of the conventional cell.", "The remaining notes are on the crystal's structure and ground state.", "Without a U, r²SCAN can turn an insulating oxide or halide with moments into a metal.", "r²SCAN can give a metal moments that are too large, or that the real one lacks, and can choose the wrong order."], "caution": "Some of these results are doubtful; see the notes after them.", "structure": {"cell": {"a": 5.748, "c": 9.54}, "sites": [["Ba", "2a", 0, 0, 0], ["Ba", "2c", "1/3", "2/3", 0.25], ["Ru", "4f", "1/3", "2/3", 0.6152], ["O", "6g", 0.5, 0, 0], ["O", "6h", 0.821, 0.642, 0.25]], "relaxed_in": "r²SCAN", "starting_structure": "a calculated one from the Materials Project"}, "values": {"band_gap_eV": 0.53, "gap_type": "indirect", "valence_top_at": "M", "conduction_bottom_at": "Γ", "least_direct_gap_eV": 1.03, "least_direct_gap_at": "near k = (0.2, 0.2, 0)"}, "ground_state": {"method": "r²SCAN", "program": "dft", "energy_above_hull_meV_per_atom": 0, "band_gap_eV": 0.0, "magnetic_order": "antiferromagnetic"}, "notes_on_the_results": {"notes": ["HSE06's state is the lower of two that were found with the d or f orbitals filled differently, by 17 meV per atom.", "HSE06 can hold up moments and open a false gap in a compound of a 4d or 5d metal that is really a metal, as many ruthenates and molybdates are.", "The structure was relaxed as a metal's, since r²SCAN leaves it no gap.", "The remaining notes are on the crystal's structure and ground state.", "The Ru ions lie on a symmetry axis and, by a rough count from the net moment, may have their d level partly filled, and no run started from a Jahn–Teller distortion that alternates from ion to ion. So r²SCAN could have missed a gap that needs such a distortion, or an order of the orbitals or charges.", "The ground state leaves out spin–orbit coupling, which is strong on Ru, and can change or remove the moments, and with them the order and any gap."]}, "run_times": {"this_property": ["HSE06 single point with band energies (20 atoms, 75 k-points, bands at 3 k-points, spin-polarised): 9.1 min on 16 vCPUs (AMD EPYC).", "HSE06 single point with band energies (20 atoms, 75 k-points, bands at 4 k-points, spin-polarised): 5.2 min on 32 vCPUs (AMD EPYC).", "PBEsol+U single point, 7 runs (20 atoms, 18 k-points, spin-polarised): 7 to 96 s each on 4 vCPUs (AMD EPYC), summing to 5.1 min.", "PBEsol+U search for the lowest filling of the orbitals (20 atoms, 18 k-points, spin-polarised, light settings): 2.0 min on 4 vCPUs (AMD EPYC).", "Together these used 5.7 vCPU-hours."]}}